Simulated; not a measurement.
{"formula": "Zn2NpO2(PO4)2", "space_group": "C2/m", "property": "relaxed structure and formation energy", "method": {"name": "r²SCAN", "program": "dft", "known_error": "On compounds of Pa to Cm in our tests, with or without rVV10, it missed over 50 measured formation enthalpies by 0.07 to 0.08 eV per atom and 147 volumes by 2.2% on average."}, "notes": ["A learned potential took the relaxation's first steps, and DFT finished it. No distortion of lower symmetry was looked for, except any that an order of spins or orbitals brings, so the crystal may be unstable against one.", "The values with spin–orbit coupling rest on a further run, with no atom moved and the spins started along c. All the others leave it out. With Pa to Cm we haven't tested the coupling's effect on the formation energy against measurement, and it can differ much between functionals and between programs.", "The hull is built from a list of measured and predicted phases of these elements, in the same method. Most of those were relaxed by a learned potential and then loosely by DFT, which in a few left the potential's cell as it was.", "In our tests the cohesive energies of Th to Cm missed by up to 1 eV per atom.", "A label such as O1 counts that element's sites, in the structure's order.", "A partly filled 5f shell has several states in r²SCAN, and a calculation can end in one that is up to 0.1 eV per atom above the lowest, with another gap and another ranking of the magnetic orders.", "The moments on neptunium are the spins alone, without the orbital moment, which opposes the spin and is usually as large or larger. The real moments on neptunium, and their order, may be quite different, or they may vanish.", "Neptunium has no stable isotope, so this crystal is radioactive.", "With spin–orbit coupling a gap in r²SCAN is usually too narrow, so it needn't be nearer the real one than the gap without.", "r²SCAN can choose the wrong magnetic order, or give one to a crystal that really has none."], "caution": "Some of these results are doubtful; see the notes after them.", "structure": {"cell": {"a": 13.918, "b": 5.69, "c": 5.13, "beta": 110.52}, "sites": [["Zn", "4e", 0.25, 0.25, 0], ["Np", "2a", 0, 0, 0], ["P", "4i", 0.3656, 0, 0.6136], ["O", "4i", 0.1187, 0, 0.9166], ["O", "4i", 0.2863, 0, 0.7616], ["O", "4i", 0.3116, 0, 0.2959], ["O", "8j", 0.0673, 0.2792, 0.304]], "relaxed_in": "r²SCAN", "before_relaxation": {"source": "a guess, made by putting other elements into another crystal's structure, and relaxing or resizing it with learned potentials", "space_group": "C2", "cell": {"a": 14.047, "b": 5.709, "c": 5.141, "beta": 111.08}, "sites": [["Zn", "4c", 0.2367, 0, 0.4888], ["Np", "2a", 0, 0.2354, 0], ["P", "4c", 0.1375, 0.7358, 0.895], ["O", "4c", 0.0703, 0.9546, 0.8395], ["O", "4c", 0.0728, 0.5141, 0.843], ["O", "4c", 0.1132, 0.2317, 0.3261], ["O", "4c", 0.1966, 0.7387, 0.6956], ["O", "4c", 0.2123, 0.7411, 0.2005]]}}, "values": {"formation_energy_eV_per_atom": -2.417, "energy_above_hull_meV_per_atom": 0, "cohesive_energy_eV_per_atom": 5.25, "band_gap_eV": 1.63, "gap_is_direct": true, "least_direct_gap_eV": 1.63, "density_g_per_cm3": 5.15, "volume_Å3_per_atom": 12.68, "magnetic_order": "ferromagnetic", "kind_of_order_is_decided_in_this_method": false, "net_moment_μB_per_formula_unit": 1.0, "formation_energy_with_spin_orbit_eV_per_atom": -2.431, "band_gap_with_spin_orbit_eV": 1.32, "dimensions_of_bonding": 3, "is_polar": false, "nearest_neighbours_Å": {"P–O": 1.53, "Np–O": 1.85, "Zn–O": 2.04}, "neighbours": {"Zn": "6 O (2 at 2.04, 2 at 2.05 and 2 at 2.24 Å) [ZnO₆ octahedron, angles 78 to 102°]", "Np": "6 O (2 at 1.85 and 4 at 2.19 Å, the nearest two 180° apart) [NpO₆ octahedron, uneven bonds]", "P": "4 O (2 at 1.53 and 2 at 1.54 Å)", "O1": "1 Np at 1.85 Å and 2 Zn at 2.24 Å", "O2 and O3": "1 P at 1.54 Å and 2 Zn at 2.04 to 2.05 Å", "O4": "1 P at 1.53 Å and 1 Np at 2.19 Å"}, "shortest_distances_of_other_pairs_Å": {"Zn–Zn": 2.84, "Zn–Np": 3.76}, "lowest_mixture_of_other_formulas": [{"formula": "Zn2P2O7", "space_group": "Pbcm", "share_of_atoms": 0.733, "formation_energy_eV_per_atom": -2.188, "structure_is_from": "the Materials Project"}, {"formula": "NpO3", "space_group": "I4/mcm", "share_of_atoms": 0.267, "formation_energy_eV_per_atom": -2.971, "structure_is_by_analogy": true}], "energy_above_that_mixture_meV_per_atom": -21}, "notes_on_the_results": {"notes": ["Another state ties with parallel spins, which are shown by convention.", "The lowest orders that were compared lie within 1 meV per magnetic atom of each other, so in this method the crystal would order only below about 10 K, if at all, unless other pairs of spins couple more strongly.", "The crystal's relaxation began in space group C2 with 15 atoms in the primitive cell, and ended within 0.03 Å of the higher symmetry of space group C2/m.", "Through its 6 O, Zn shares faces with 2 Zn, and corners with 2 Np and 4 P. Through its 6 O, Np shares corners with 4 Zn and 4 P. Through its 4 O, P shares corners with 4 Zn and 2 Np.", "The formation energy is relative to hcp Zn, α-Np, black P (measured enthalpies usually start from red P or else from white P, which lies higher) and O₂ molecules.", "The Zn₂P₂O₇ in the mixture lies 3 meV per atom below a measured form, which is in space group C2/c (COD 2310787).", "Another structure of this formula, one built by analogy with a form of Cu₂UP₂O₁₀, in space group C2, lies 1 meV per atom above the crystal, which counts as a tie, and has nearly the same volume.", "The magnetic order is undecided, since the lowest states are too close to rank with confidence.", "The gap depends on the order: in r²SCAN and on the same k-points, another state, with opposed spins and no net moment, has a gap that is 0.13 eV wider.", "The band gap is direct, at the zone-boundary point k = (0.5, 0.5, 0). Both edges of the gap belong to the majority spin. The valence bands are as high at the zone-boundary point k = (1, 0, 0), to within 0.01 eV. r²SCAN puts the filled 5f levels of neptunium too high and the empty ones too low, so the real gap may be much wider than r²SCAN's, as it was by 1.5 to 2 eV in our tests of three dioxides. Here k is in the reciprocal axes of the conventional cell."]}, "run_times": {"relaxation_and_ground_state": ["The learned potential PET-OMat, first guess at the structure, which DFT may not use (15 atoms): 11 s on 4 vCPUs (Intel Xeon).", "r²SCAN single point, 6 runs: from 9 s (15 atoms, 32 k-points, light settings) to 41 s (15 atoms, 48 k-points, spin-polarised) on 4 vCPUs (AMD EPYC), summing to 2.4 min.", "r²SCAN single point, 10 runs (spin-polarised): from 14 s to 62 s (both of those: 30 atoms, 24 k-points, light settings) on 16 vCPUs (AMD EPYC), summing to 4.5 min.", "r²SCAN relaxation, 6 runs (spin-polarised): from 33 s (15 atoms, 48 k-points, 4 steps) to 6.1 min (30 atoms, 3×3×3 k-mesh, 17 steps) on 16 vCPUs (AMD EPYC), summing to 12 min.", "r²SCAN single point with band energies, 2 runs (15 atoms, 224 k-points, spin-polarised): 47 s (bands at 32 k-points) and 63 s (bands at 113 k-points) on 16 vCPUs (AMD EPYC).", "r²SCAN single point with band energies (15 atoms, 32 k-points, bands at 15 k-points, spin-polarised): 33 s on 4 vCPUs (AMD EPYC).", "r²SCAN+SOC single point with band energies, 2 runs (15 atoms, 32 k-points): 64 s (bands at 15 k-points) and 5.8 min (with a search for the band edges over many further k-points) on 16 vCPUs.", "Together these used 7.0 vCPU-hours."]}}